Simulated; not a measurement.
{"formula": "Ag8AuIn2", "space_group": "C2/m", "property": "electric field gradients and quadrupole couplings", "method": {"name": "r²SCAN", "program": "dft", "known_error": "In our tests on 74 crystals, 83 quadrupole couplings of various elements lay typically 10% from the measured ones, and within 25% four times in five, though small ones can be far off."}, "notes": ["Spin–orbit coupling is left out, which can move the gradients at and beside Au and In. In our tests it moved some heavy elements' by next to nothing, and Bi's in Bi₂Se₃ by over half."], "caution": "Some of these results are doubtful; see the notes after them.", "structure": {"cell": {"a": 15.015, "b": 4.181, "c": 6.651, "beta": 106.7}, "sites": [["Ag", "4i", 0.0882, 0, 0.4512], ["Ag", "4i", 0.1777, 0, 0.9126], ["Ag", "4i", 0.3647, 0, 0.8177], ["Ag", "4i", 0.457, 0, 0.2713], ["Au", "2a", 0, 0, 0], ["In", "4i", 0.2775, 0, 0.3512]], "relaxed_in": "r²SCAN", "starting_structure": "a calculated one from the Alexandria database"}, "values": {"sites": null}, "ground_state": {"method": "r²SCAN", "program": "dft", "energy_above_hull_meV_per_atom": 41, "magnetic_order": "none"}, "notes_on_the_results": {"notes": ["The gradients are for atoms at rest. Vzz is the tensor's principal value of largest size, in 10²¹ V/m², and η its asymmetry. C_Q is the size of eQVzz/h, for ¹⁹⁷Au, which has spin 3/2 and Q = +547 mb (Stone, IAEA, INDC(NDS)-0833, 2021). A site's number counts its element's sites in the structure's order. None is given as a value, since a gradient at Au didn't settle.", "The gradient at Au didn't settle, since its Vzz of about −1.74 changes by 0.51 on a coarser mesh of k-points.", "Vzz at other sites: Ag1 −1.86, Ag2 −1.48, Ag3 +0.91, Ag4 +1.84 (with η = 0.83, so of unsure sign), In −2.73.", "At another element's site that isn't called unsure, a coarser mesh of k-points may change the gradient by up to a quarter, or by 0.04 × 10²¹ V/m² where it is small."]}, "run_times": {"this_property": ["r²SCAN single point with electric field gradients, 2 runs (11 atoms, 800 eV cutoff): 24 s (450 k-points) and 2.3 min (1,024 k-points) on 16 vCPUs."]}}